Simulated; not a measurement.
{"formula": "Sc5Ge4", "space_group": "Pnma", "property": "phonon spectrum", "method": {"name": "harmonic phonons by finite displacements in r²SCAN", "program": "The DFT code for the forces and phonopy 4.13 for the interpolation, with our own scripts for the force constants and sums", "known_error": "In our tests on crystals that r²SCAN makes metals without moments, the entropy at 298 K was typically 2% from the measured one and at worst 13% too low (13 crystals), the highest optical frequency at Γ, without any longitudinal shift, typically 4% and at worst 14% (14), and the zone's boundary wasn't tested."}, "notes": ["The force constants are from frozen waves at 8 distinct wavevectors, on a superlattice that is at least 14 Å across. The softest waves were calculated again with more k-points.", "The electrons are smeared by 0.15 eV, which weakens any anomaly that comes from the Fermi surface.", "The sums over the modes are given whether or not the crystal survives to each temperature, and leave out anharmonicity, thermal expansion and the electrons' part.", "The k-points can move a metal's low modes far: in our tests a denser mesh raised one by half in one metal, and made a large imaginary one real in another.", "An instability that the Fermi surface causes between the calculated wavevectors could be missed, as could a weak one to a uniform strain.", "The Debye temperature is that of a Debye spectrum with the same mean frequency, and can lie far from the usual one, which rests on the sound waves.", "The dispersion's lines are in the reciprocal axes of the conventional cell, and run from Γ up to the wave that doubles the primitive cell. A point with * is interpolated, which is least sure for the lowest branches, and can make a real mode imaginary. Only the lowest and the highest modes are listed, and … stands for the rest.", "Wavevectors q are in the reciprocal axes of the conventional cell."], "structure": {"cell": {"a": 7.162, "b": 13.773, "c": 7.228}, "sites": [["Sc", "4c", 0.2128, 0.25, 0.0025], ["Sc", "8d", 0.0332, 0.1009, 0.6762], ["Sc", "8d", 0.1204, 0.6191, 0.8384], ["Ge", "4c", 0.08, 0.25, 0.3801], ["Ge", "4c", 0.3406, 0.25, 0.6412], ["Ge", "8d", 0.2199, 0.0434, 0.0312]], "relaxed_in": "r²SCAN", "starting_structure": "a calculated one from the Materials Project"}, "values": {"has_imaginary_modes": false, "highest_frequency_cm-1": 279, "optical_frequencies_at_gamma_cm-1": [35, 70, 86, 89, 90, 94, 104, 105, 107, 108, 112, 113, 116, 120, 122, 123, 124, 125, 126, 127, 127, 128, 132, 134, 134, 137, 137, 137, 138, 139, 139, 140, 145, 148, 151, 154, 156, 158, 158, 160, 161, 162, 162, 163, 164, 165, 166, 166, 168, 168, 170, 172, 174, 174, 178, 181, 183, 188, 189, 190, 192, 197, 197, 199, 202, 202, 204, 205, 206, 208, 211, 216, 217, 219, 219, 222, 225, 226, 227, 228, 229, 230, 233, 234, 234, 235, 240, 242, 242, 246, 247, 249, 250, 256, 257, 261, 262, 263, 264, 267, 269, 269, 271, 278, 279], "frequencies_at_zone_boundary_cm-1": {"q = (0, 1/2, 0)": [23, 23, 43, 43, 71, 71, 91, 91, 91, 91, 103, 103, 108, 108, 116, 116, 119, 119, 123, 123, 125, 125, 126, 126, 131, 131, 131, 131, 137, 137, 138, 138, 145, 145, 146, 146, 147, 147, 156, 156, 157, 157, 160, 160, 162, 162, 163, 163, 166, 166, 168, 168, 170, 170, 172, 172, 178, 178, 183, 183, 188, 188, 194, 194, 194, 194, 197, 197, 203, 203, 206, 206, 213, 213, 215, 215, 219, 219, 222, 222, 225, 225, 230, 230, 231, 231, 233, 233, 240, 240, 242, 242, 244, 244, 250, 250, 255, 255, 261, 261, 264, 264, 266, 266, 275, 275, 276, 276], "q = (0, 1/2, 1/2)": [55, 55, 68, 68, 80, 80, 83, 83, 97, 97, 106, 106, 110, 110, 114, 114, 119, 119, 120, 120, 123, 123, 124, 124, 134, 134, 134, 134, 137, 137, 137, 137, 141, 141, 144, 144, 147, 147, 152, 152, 153, 153, 156, 156, 156, 156, 159, 159, 161, 161, 166, 166, 173, 173, 173, 173, 174, 174, 179, 179, 187, 187, 193, 193, 194, 194, 197, 197, 200, 200, 204, 204, 214, 214, 219, 219, 221, 221, 222, 222, 225, 225, 226, 226, 228, 228, 233, 233, 239, 239, 244, 244, 250, 250, 250, 250, 252, 252, 255, 255, 265, 265, 265, 265, 272, 272, 275, 275], "q = (0, 0, 1/2)": [55, 55, 73, 73, 73, 73, 92, 92, 98, 98, 101, 101, 106, 106, 107, 107, 119, 119, 120, 120, 123, 123, 128, 128, 133, 133, 136, 136, 136, 136, 139, 139, 140, 140, 149, 149, 151, 151, 153, 153, 154, 154, 156, 156, 156, 156, 158, 158, 160, 160, 162, 162, 171, 171, 176, 176, 176, 176, 179, 179, 186, 186, 191, 191, 196, 196, 198, 198, 201, 201, 201, 201, 209, 209, 220, 220, 221, 221, 224, 224, 225, 225, 227, 227, 227, 227, 232, 232, 241, 241, 244, 244, 246, 246, 247, 247, 254, 254, 256, 256, 265, 265, 266, 266, 271, 271, 275, 275], "q = (1/2, 0, 0)": [57, 57, 60, 60, 90, 90, 95, 95, 96, 96, 104, 104, 104, 104, 109, 109, 119, 119, 120, 120, 122, 122, 126, 126, 130, 130, 137, 137, 139, 139, 142, 142, 143, 143, 147, 147, 148, 148, 153, 153, 153, 153, 154, 154, 157, 157, 159, 159, 162, 162, 164, 164, 172, 172, 174, 174, 177, 177, 180, 180, 187, 187, 195, 195, 198, 198, 200, 200, 203, 203, 203, 203, 207, 207, 212, 212, 217, 217, 221, 221, 222, 222, 224, 224, 229, 229, 233, 233, 243, 243, 246, 246, 249, 249, 252, 252, 256, 256, 258, 258, 265, 265, 266, 266, 268, 268, 272, 272], "q = (1/2, 1/2, 0)": [70, 70, 70, 70, 75, 75, 75, 75, 101, 101, 101, 101, 112, 112, 112, 112, 122, 122, 122, 122, 126, 126, 126, 126, 131, 131, 131, 131, 138, 138, 138, 138, 145, 145, 145, 145, 150, 150, 150, 150, 154, 154, 154, 154, 158, 158, 158, 158, 163, 163, 163, 163, 172, 172, 172, 172, 178, 178, 178, 178, 192, 192, 192, 192, 198, 198, 198, 198, 205, 205, 205, 205, 210, 210, 210, 210, 218, 218, 218, 218, 226, 226, 226, 226, 228, 228, 228, 228, 245, 245, 245, 245, 252, 252, 252, 252, 257, 257, 257, 257, 264, 264, 264, 264, 271, 271, 271, 271], "q = (1/2, 0, 1/2)": [79, 79, 85, 85, 93, 93, 94, 94, 101, 101, 102, 102, 103, 103, 107, 107, 116, 116, 117, 117, 118, 118, 126, 126, 129, 129, 134, 134, 136, 136, 139, 139, 140, 140, 145, 145, 148, 148, 149, 149, 152, 152, 154, 154, 158, 158, 165, 165, 167, 167, 168, 168, 173, 173, 174, 174, 179, 179, 180, 180, 190, 190, 194, 194, 198, 198, 204, 204, 204, 204, 205, 205, 210, 210, 216, 216, 216, 216, 220, 220, 222, 222, 224, 224, 226, 226, 231, 231, 246, 246, 248, 248, 248, 248, 250, 250, 258, 258, 258, 258, 260, 260, 263, 263, 269, 269, 271, 271], "q = (1/2, 1/2, 1/2)": [80, 80, 80, 80, 95, 95, 95, 95, 99, 99, 99, 99, 109, 109, 109, 109, 119, 119, 119, 119, 121, 121, 121, 121, 129, 129, 129, 129, 137, 137, 137, 137, 141, 141, 141, 141, 146, 146, 146, 146, 157, 157, 157, 157, 160, 160, 160, 160, 172, 172, 172, 172, 172, 172, 172, 172, 177, 177, 177, 177, 192, 192, 192, 192, 200, 200, 200, 200, 207, 207, 207, 207, 211, 211, 211, 211, 219, 219, 219, 219, 224, 224, 224, 224, 227, 227, 227, 227, 246, 246, 246, 246, 251, 251, 251, 251, 255, 255, 255, 255, 264, 264, 264, 264, 269, 269, 269, 269]}, "dispersion_cm-1": {"(ζ, 0, 0)": {"ζ = 0": [0, 0, 0, 35, 70, 86, 89, 90, 94, 104, 105, 107, 108, 112, 113, 116, 120, "…", 267, 269, 269, 271, 278, 279], "ζ = 1/4*": [27, 29, 58, 71, 77, 81, 90, 90, 93, 96, 99, 103, 107, 110, 112, "…", 268, 269, 269, 275, 277], "ζ = 1/2": [57, 57, 60, 60, 90, 90, 95, 95, 96, 96, 104, 104, 104, 104, 109, 109, 119, 119, 120, 120, 122, 122, 126, 126, 130, 130, 137, 137, 139, 139, "…", 258, 258, 265, 265, 266, 266, 268, 268, 272, 272]}, "(0, ζ, 0)": {"ζ = 0": [0, 0, 0, 35, 70, 86, 89, 90, 94, 104, 105, 107, 108, 112, 113, 116, 120, "…", 267, 269, 269, 271, 278, 279], "ζ = 1/4*": [12, 22, 31, 37, 61, 89, 90, 90, 92, 103, 104, 104, 106, 108, 114, "…", 268, 271, 273, 277, 278], "ζ = 1/2": [23, 23, 43, 43, 71, 71, 91, 91, 91, 91, 103, 103, 108, 108, 116, 116, 119, 119, 123, 123, 125, 125, 126, 126, 131, 131, 131, 131, 137, 137, "…", 261, 261, 264, 264, 266, 266, 275, 275, 276, 276]}, "(0, 0, ζ)": {"ζ = 0": [0, 0, 0, 35, 70, 86, 89, 90, 94, 104, 105, 107, 108, 112, 113, 116, 120, "…", 267, 269, 269, 271, 278, 279], "ζ = 1/4*": [27, 41, 45, 66, 80, 82, 83, 92, 94, 95, 103, 104, 105, 107, 110, "…", 268, 270, 272, 274, 278], "ζ = 1/2": [55, 55, 73, 73, 73, 73, 92, 92, 98, 98, 101, 101, 106, 106, 107, 107, 119, 119, 120, 120, 123, 123, 128, 128, 133, 133, 136, 136, 136, 136, "…", 256, 256, 265, 265, 266, 266, 271, 271, 275, 275]}}, "density_of_states": {"bin_width_cm-1": 20, "percent_of_modes": [0, 0, 1, 2, 5, 8, 12, 14, 12, 8, 10, 10, 10, 8]}, "mean_frequency_cm-1": 176, "mean_frequency_by_element_cm-1": {"Sc": 195, "Ge": 154}, "debye_temperature_of_the_mean_frequency_K": 338, "widest_gap_cm-1": 0, "zero_point_energy_meV_per_atom": 32.8, "vibrational_free_energy_meV_per_atom": {"50 K": 32, "100 K": 30, "200 K": 13, "298 K": -15, "600 K": -142, "1000 K": -370}, "vibrational_entropy_J_per_K_mol_atoms": {"50 K": 2.2, "100 K": 9.3, "200 K": 22.3, "298 K": 31.3, "600 K": 48.2, "1000 K": 60.8}, "isochoric_heat_capacity_J_per_K_mol_atoms": {"50 K": 5.6, "100 K": 15.0, "200 K": 21.6, "298 K": 23.4, "600 K": 24.5, "1000 K": 24.8}, "isochoric_specific_heat_at_298_K_J_per_g_K": 0.408, "mean_on_site_force_constant_N_per_m": {"Sc": 108, "Ge": 112}, "rms_displacement_along_one_axis_at_298_K_Å": {"Sc": 0.085, "Ge": 0.083}, "rms_displacement_along_one_axis_at_0_K_Å": {"Sc": 0.047, "Ge": 0.042}, "rms_displacement_by_axis_at_298_K_Å": {"Sc": {"a": 0.089, "b": 0.084, "c": 0.083}, "Ge": {"a": 0.086, "b": 0.08, "c": 0.083}}}, "ground_state": {"method": "r²SCAN", "program": "dft", "energy_above_hull_meV_per_atom": 0, "magnetic_order": "none"}, "notes_on_the_results": {"notes": ["The zone's boundary is listed only where a wave doubles the cell. The softest mode there has 55% of its kinetic energy on Ge and 45% on Sc, and moves the atoms mostly along a. Sc moves furthest.", "The spectrum has no gap wider than 6 cm⁻¹."]}, "run_times": {"this_property": ["r²SCAN single point, 147 runs: from 40 s (36 atoms, 64 k-points) to 11 min (72 atoms, 96 k-points) on 16 vCPUs, summing to 8.2 h.", "phonopy, phonon spectrum and thermal properties from given force constants (36 atoms): 2 s on 4 vCPUs (AMD EPYC).", "phonopy, phonon density of states from given force constants (36 atoms): 2 s on 4 vCPUs (AMD EPYC).", "phonopy, phonon dispersion from given force constants (36 atoms): 2 s on 4 vCPUs (AMD EPYC).", "Together these used 132 vCPU-hours."]}}